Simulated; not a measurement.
{"formula": "NaLiCu2F8", "space_group": "I422", "property": "refractive index and optical absorption", "method": {"name": "r²SCAN by independent particles, moved to HSE06's gap, without excitons, local fields, phonons or spin–orbit coupling", "program": "dft"}, "notes": ["The onsets share the error of HSE06's gap. In our one test on a compound with trivalent Cu, Ag or Au, the mixed-valent AgO, HSE06's gap was a few tenths of an eV narrower than the measured one, though it often overstates other metals' gaps between d levels.", "Coordinates of k are in the reciprocal axes of the conventional cell.", "The remaining notes are on the crystal's structure and ground state.", "In our tests on oxides and fluorides of Cu or Ag that is beyond divalent, the gap in r²SCAN was typically 45 to 65% narrower than HSE06's, which may itself be too wide."], "caution": "Some of these results are doubtful; see the notes after them.", "values": {"refractive_index_at_long_wavelengths": 1.66, "electronic_permittivity": 2.75, "refractive_index_at_589_nm": 1.7, "refractive_index_at_589_nm_by_polarisation": {"across c": 1.65, "along c": 1.81}, "birefringence_at_long_wavelengths": 0.148, "birefringence_at_589_nm": 0.166, "abbe_number": 20, "onset_of_direct_absorption_at_1_per_μm_eV": 4.04, "onset_above_band_gap_eV": 0.2, "onset_of_direct_absorption_at_10_per_μm_eV": 4.15, "direct_absorption_at_589_nm_per_μm": 0, "efficiency_of_an_ideal_solar_cell_0.5_μm_thick_by_direct_absorption_percent": 0.0}, "structure": {"cell": {"a": 5.249, "c": 9.781}, "sites": [["Na", "2a", 0, 0, 0], ["Li", "2b", 0, 0, 0.5], ["Cu", "4d", 0, 0.5, 0.25], ["F", "16k", 0.1641, 0.324, 0.625]], "relaxed_in": "r²SCAN", "starting_structure": "a calculated one, made by putting other elements into a structure from the Materials Project or the Crystallography Open Database and relaxing it with the learned potential PET-OMat"}, "ground_state": {"method": "r²SCAN", "program": "dft", "energy_above_hull_meV_per_atom": 65, "magnetic_order": "none"}, "notes_on_the_results": {"notes": ["The shift to HSE06's gap, of 2.09 eV, is probably set by d or f levels. It would then be false for the other transitions, and this spectrum far from the real one.", "Every transition is moved up by 2.09 eV, which makes the least direct gap 3.88 eV, as in HSE06. The band gap in HSE06 is 3.84 eV, and without phonons nothing is absorbed between the two.", "The transition across r²SCAN's least direct gap, at the zone-boundary point k = (0.5, 0.5, 0), is forbidden or nearly so: its Kane energy 2|p|²/m is under 0.01 eV. The first transition at that point whose mean Kane energy is 1 eV or more lies 2.63 eV higher.", "The polarisations' onsets lie close together: their spread, from where one reaches 1 per μm to where all do, is 0.06 eV.", "Up to 11 eV, the mean ε₂, smoothed by 0.1 eV, has peaks of 1.2 at 4.3 eV, 1.4 at 4.8 eV, 3.0 at 5.3 eV and 5.7 at 6.5 eV.", "The shift exceeds the gap that it corrects, so the strength of the absorption near the edge is uncertain.", "If this gap lies between the filled and the empty d levels of Cu, HSE06 may overstate it, since in pyrite it sets such levels over 1 eV farther apart than GW does (Zhang and Jiang, 2021, Front. Chem. 9, 747972). The onsets would then be too high, and the index too low.", "In hindsight, the test on AgO probably shows no error of HSE06's."], "on_the_method": {"known_error": "In our test on pyrite, in which so large a shift was set by d levels, this method put the edge of absorption over 1 eV too high."}}, "run_times": {"this_property": ["HSE06 single point with band energies (12 atoms, 75 k-points, bands at 8 k-points): 20 s on 16 vCPUs (AMD EPYC).", "r²SCAN single point with independent-particle optics (12 atoms, 128 k-points, 85 bands, k·p interpolation between the k-points): 32 s on 4 vCPUs (Intel Xeon).", "r²SCAN single point with independent-particle optics (12 atoms, 128 k-points, 1 k-point for the optics, 17 empty bands): 14 s on 4 vCPUs (Intel Xeon).", "Together these used 8.4 vCPU-minutes."]}}